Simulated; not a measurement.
{"formula": "Ba12Pd6Sb", "space_group": "Im-3", "property": "Mössbauer parameters", "of": {"nucleus": "121Sb"}, "method": {"name": "r²SCAN", "program": "dft", "known_error": "These runs use the DFT code's usual PAW data, as the ground state did."}, "notes": ["The parameters are for atoms at rest. Velocities are for the γ ray of 37.13 keV. The coupling is eQVzz, for the ground level's tabulated quadrupole moment Q of −543 mb (Stone, IAEA, INDC(NDS)-0833, 2021).", "The hyperfine field rests on the calculated magnetic order, leaves out its orbital and dipolar parts, and isn't given as a value. At Sb in Pd₂MnSb it was 15% too large (Phys. Rev. C 13, OSTI 7362589).", "Spin–orbit coupling is left out, which can move the gradients at and beside Sb. In our tests it moved some heavy elements' by next to nothing, and Bi's in Bi₂Se₃ by over half.", "The gradients are those of the magnetic state, whose order, uneven filling of the orbitals or slight distortion can give a site a gradient or an asymmetry that the structure's symmetry forbids.", "The remaining notes are on the crystal's structure and ground state.", "r²SCAN can give a metal moments that are too large, or that the real one lacks, and can choose the wrong order."], "caution": "Some of these results are doubtful; see the notes after them.", "structure": {"cell": {"a": 11.378}, "sites": [["Ba", "24g", 0, 0.1803, 0.3094], ["Pd", "12e", 0.1209, 0, 0.5], ["Sb", "2a", 0, 0, 0]], "relaxed_in": "r²SCAN", "starting_structure": "a calculated one from the Alexandria database"}, "values": {"sites": {"Sb": {"isomer_shift_mm_per_s": 0.61, "quadrupole_coupling_mm_per_s": -0.21, "Vzz_1e21_V_per_m2": 0.48, "asymmetry": 0, "Vzz_axis": "along ⟨111⟩", "contact_hyperfine_field_T": null}}}, "ground_state": {"method": "r²SCAN", "program": "dft", "energy_above_hull_meV_per_atom": 47, "magnetic_order": "ferromagnetic"}, "notes_on_the_results": {"notes": ["At Sb, a coarser mesh of k-points changes the quadrupole coupling by 0.01 mm/s.", "At Sb the calculation gives a contact hyperfine field of −0.9 T, counted as positive along the crystal's net spin moment.", "The isomer shift is against InSb, from the density at the nucleus by a straight line that is fitted to the measured shifts of 16 sites. How well it ranks similar crystals hasn't been tested.", "The structure's symmetry would allow no gradient at Sb, but the calculated crystal lies slightly off that symmetry, by too little to be shown.", "The remaining notes are on the crystal's structure and ground state.", "In its magnetic order, a distortion strains the crystal by up to 0.2% and shifts atoms by up to 0.03 Å, which is averaged out in the structure that is given."]}, "run_times": {"this_property": ["r²SCAN single point with electric field gradients (19 atoms, 256 k-points, spin-polarised): 5.5 min on 16 vCPUs (Intel Xeon).", "r²SCAN single point with electric field gradients on a coarser k-mesh as a check (19 atoms, 5×5×5 k-mesh, spin-polarised): 52 s on 16 vCPUs (Intel Xeon).", "Together these used 1.7 vCPU-hours."]}}